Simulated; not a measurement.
{"material": "amorphous Zr₇₅Ni₂₅", "nominal_atomic_percent": {"Ni": 25.0, "Zr": 75.0}, "how_its_cells_were_made": "The learned potential PET-MAD-S 1.6 cooled 6 melts of about 100 atoms (starting temperature 1800 to 2100 K) at 14 to 16 K/ps, with its pressure corrected to DFT's, to 45% of their starting temperature, and then to 300 K in a few ps. VASP, in r²SCAN at one k-point, without spin, then relaxed each glass's atoms and volume at 0 K. So fast a quench leaves more disorder than a real glass has, and the composition may really crystallise or unmix.", "cell": "Number 2 of 6. One cell's values scatter about the glass's.", "atoms_in_the_cell": {"Ni": 25, "Zr": 75}, "structure": {"method": "A learned potential's quench, relaxed in r²SCAN by VASP.", "cubic_cell_side_angstrom": 12.567, "positions_angstrom": {"Ni": [[3.05, 9.12, 2.55], [7.41, 7.96, 8.32], [0.07, 10.51, 0.67], [8.74, 3.36, 5.84], [5.74, 9.16, 0.1], [7.64, 11.35, 10.81], [9.44, 7.02, 11.56], [11.99, 7.63, 10.42], [7.11, 11.85, 2.61], [11.49, 4.02, 1.31], [10.84, 9.25, 2.44], [0.63, 5.69, 9.64], [8.87, 4.69, 12.34], [3.01, 5.19, 1.36], [10.0, 5.37, 6.59], [4.96, 9.4, 7.36], [1.33, 10.95, 5.83], [1.36, 8.54, 4.76], [10.44, 1.92, 2.43], [9.32, 10.98, 3.78], [5.57, 0.68, 4.63], [1.32, 5.69, 5.42], [5.39, 7.1, 11.21], [3.48, 2.19, 9.01], [1.22, 8.56, 12.25]], "Zr": [[0.83, 6.12, 12.41], [9.27, 8.43, 6.57], [7.14, 10.59, 8.17], [4.24, 2.39, 6.55], [12.4, 8.16, 7.74], [1.2, 3.07, 9.91], [7.46, 6.87, 0.8], [4.38, 5.22, 5.76], [8.94, 0.43, 9.19], [2.67, 4.74, 8.02], [5.84, 1.7, 2.01], [9.24, 3.57, 8.96], [3.5, 5.02, 10.86], [11.88, 11.41, 7.71], [7.38, 5.34, 7.2], [2.19, 7.67, 9.97], [3.44, 3.42, 3.26], [8.3, 0.51, 0.85], [11.58, 9.89, 4.88], [3.17, 6.81, 3.58], [11.57, 6.87, 4.86], [10.06, 9.64, 9.38], [4.53, 12.05, 7.0], [9.89, 6.64, 8.94], [10.99, 8.79, 12.42], [6.15, 7.79, 5.68], [5.82, 3.46, 9.03], [0.38, 10.31, 10.39], [9.4, 11.68, 6.33], [6.47, 3.22, 4.58], [11.07, 4.92, 11.13], [1.24, 3.13, 5.51], [10.89, 11.91, 2.07], [3.78, 7.41, 0.5], [11.6, 1.18, 9.77], [3.69, 9.83, 5.01], [8.32, 10.02, 1.14], [5.68, 0.43, 9.56], [7.52, 2.49, 11.45], [5.77, 8.86, 2.67], [0.68, 5.04, 2.89], [0.53, 0.34, 12.34], [5.83, 5.67, 3.04], [0.58, 8.17, 2.27], [8.74, 8.44, 3.61], [10.47, 6.34, 1.79], [10.77, 1.84, 6.97], [5.67, 11.72, 12.38], [8.4, 3.69, 1.97], [6.81, 10.85, 4.96], [1.53, 0.84, 7.56], [7.57, 8.74, 10.83], [12.13, 4.69, 7.55], [2.8, 10.48, 0.12], [0.47, 1.94, 2.68], [1.49, 3.25, 0.28], [7.37, 5.55, 10.44], [5.06, 6.93, 8.68], [2.69, 7.45, 6.76], [5.43, 4.42, 0.44], [10.17, 11.66, 11.59], [10.87, 3.69, 4.39], [4.27, 2.1, 11.6], [8.52, 5.74, 4.43], [8.62, 1.08, 4.06], [4.53, 11.53, 2.72], [11.9, 0.37, 4.87], [2.92, 0.71, 1.42], [2.64, 0.53, 4.71], [4.64, 9.74, 10.14], [2.67, 12.48, 10.21], [10.57, 2.2, 12.44], [1.27, 11.09, 2.97], [7.26, 1.27, 6.95], [2.38, 10.16, 8.01]]}}, "density": {"method": "The volume that VASP's r²SCAN gave after the learned potential's quench.", "known_error": "Against 31 measured amorphous metals it was 3% high on average, and its root-mean-square error in a change was 9%.", "g_per_cm3": 6.95}, "resistivity": {"method": "Calculated by the Kubo–Greenwood formula, in r²SCAN without spin, by our plane-wave PAW DFT code, at 500 eV on a shifted 3×3×3 mesh. The formula's delta function is broadened to a half-width of 0.1 eV at 1/e of its height. The conductivity is averaged over the axes. The structure is VASP's relaxed one, with no thermal motion, so the temperature enters only by the Fermi function. Spin–orbit coupling, localisation beyond the cell, and a real sample's impurities, voids and surfaces are left out.", "known_error": "It narrowly missed our bar on 93 measured amorphous metals with under 40% of Mn, Fe and Co. It was about 10% low on average, and the root-mean-square error of the logarithm was 26% (32% among films), against 53% for one constant. By a split made afterwards, the 71 that are based on transition metals give 21% against 28%, with 83% of clearly different pairs in the right order, where our bar is 85%. All ten that measure over 300 µΩ cm came out at 0.4 to 0.7 of that. Only one of the 93 held nitrogen, and none was a boride or phosphide of an early transition metal.", "at_300_k_microohm_cm": 152.0, "at_other_broadenings_microohm_cm": {"0.05 eV": 148.0, "0.2 eV": 149.0, "0.4 eV": 146.0}, "notes_on_the_results": {"cautions": ["Among the checked alloys that were calculated at 100 to 200 µΩ cm, one constant did as well as this method (22%), so a small difference from another such alloy may not be real."]}}, "density_of_states": {"method": "Our sums over the same levels, in r²SCAN without spin, by our plane-wave PAW DFT code, each broadened by exp(−x²/s²) with s = 0.15 eV, and counting both spins.", "known_error": "It wasn't checked against measurements. A measured Sommerfeld coefficient is larger than the bare one, by the electrons' coupling to vibrations and spins.", "at_the_fermi_level_per_ev_and_atom": 1.1}, "run_times": ["r²SCAN ground state and Kubo–Greenwood sums in our DFT code (100 atoms): 381 s on 16 vCPUs (AMD EPYC)."]}